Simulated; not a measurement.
{"formula": "Sr2CaUS6", "space_group": "P2_1/c", "property": "band gap", "method": {"name": "HSE06, without phonons or spin–orbit coupling, but for the values that name the coupling", "program": "dft", "known_error": "In our three tests on gaps that end in an empty f level, HSE06 without spin–orbit coupling lay 0 to 1.1 eV above the measured optical gap."}, "notes": ["The change that spin–orbit coupling makes to the gap is from HSE06 made self-consistent with it.", "Coordinates of k are in the reciprocal axes of the conventional cell."], "structure": {"cell": {"a": 6.852, "b": 7.432, "c": 12.067, "beta": 123.97}, "sites": [["Sr", "4e", 0.2181, 0.0846, 0.7475], ["Ca", "2a", 0, 0, 0], ["U", "2d", 0.5, 0, 0.5], ["S", "4e", 0.1416, 0.181, 0.4439], ["S", "4e", 0.2646, 0.7061, 0.4368], ["S", "4e", 0.3786, 0.0384, 0.2605]], "relaxed_in": "r²SCAN+rVV10", "starting_structure": "a calculated one from the Alexandria database"}, "values": {"band_gap_eV": 2.36, "gap_type": "direct", "valence_top_at": "zone-boundary point k = (0.5, 0, 0)", "conduction_bottom_at": "zone-boundary point k = (0.5, 0, 0)", "least_direct_gap_eV": 2.36, "band_gap_with_spin_orbit_eV": 2.11, "least_direct_gap_with_spin_orbit_eV": 2.11}, "ground_state": {"method": "r²SCAN+rVV10", "program": "dft", "energy_above_hull_meV_per_atom": 34, "band_gap_eV": 1.21, "band_gap_with_spin_orbit_eV": 1.05, "magnetic_order": "none"}, "run_times": {"this_property": ["HSE06 single point with band energies (20 atoms, 36 k-points, bands at 6 k-points): 4.1 min on 32 vCPUs (Intel Xeon).", "HSE06 single point with band energies (20 atoms, 8 k-points, bands at 1 k-point): 1.9 min on 16 vCPUs (Intel Xeon).", "HSE06+SOC single point with band energies (20 atoms, 8 k-points, bands at 1 k-point): 6.2 min on 32 vCPUs (Intel Xeon).", "Together these used 6.0 vCPU-hours."]}}